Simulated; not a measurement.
{"material": "amorphous Al₅₂B₃₉Si₉ oxynitride with 43% N", "family": "silicate glasses and oxynitrides", "design": {"base": "Al", "second": "B", "second_percent": 39, "third": "Si", "third_percent": 9, "fourth": null, "fourth_percent": 0, "nitrogen": 43}, "nominal_atomic_percent": {"Al": 22.89, "B": 17.17, "N": 24.07, "O": 31.91, "Si": 3.96}, "method": "The learned potential PET-MAD-S 1.6 cooled 6 melts of about 100 atoms (starting temperature 3500 to 4100 K) at 95 to 110 K/ps, with its pressure corrected to DFT's, to 45% of their starting temperature, and then to 300 K in a few ps. r²SCAN+rVV10 then relaxed each glass's atoms and volume at 0 K. Springs kept the hot anions from pairing. So fast a quench leaves more disorder than a real glass has, and the composition may really crystallise or unmix. VASP then calculated the cells in r²SCAN+rVV10 at one k-point, without spin. A cell counts as relaxed if no force is over 0.15 eV/Å. A learned potential proposes how the ions follow a strain or a field, and directions in which it slides are pinned. That can leave one cell's modulus a fifth too high. The moduli are Voigt's averages, an upper bound. Neighbours are counted within 1.32 times the cation's usual distance to its three nearest anions, and their means are over the cations. The mean bond length averages each kind of bond's median. The formation energy is from the elements' crystals and molecules, whose runs had their own cutoff and k-meshes, with no correction. The electrons' responses are plain r²SCAN's. The spectrum is of independent electrons on a finer mesh, with the empty bands raised by HSE06's shift. Tauc's line is fitted where α is 30,000 to 200,000 per cm, and no gap is given where it ends well below the cells' lowest transitions. The index is at 633 nm, from ε∞ in a finite field, with that spectrum's dispersion.", "check_against_measurements": {"summary": "Against measurements on dense films and bulk glasses of oxides and oxynitrides, this method's mean error, and its root-mean-square error in a change, were: density 1% low and 5% (45 cases); Young's modulus 18% low and 21% (29 cases); index 1% high and 3% (34 cases); dielectric constant κ 3% low and 37% (76 cases); Tauc gap 13% low and 23% (31 cases, and 1 with no value). Over amorphous materials of all sorts, they were 1% high and 2% for 50 bond lengths, and 1% high and 13% for 53 coordination numbers. No formation energy or thermal conductivity was compared.", "properties": {"density": {"bar": "met", "least_change_taken_as_resolved": "12%"}, "Young's modulus": {"bar": "missed, with an error in a change of 21% (23% among films), against a bar of 11% and 64% for predicting no change", "least_change_taken_as_resolved": "26%"}, "refractive index": {"bar": "missed, with an error in a change of 4.1% among films, against a bar of 3.5% and 19% for predicting no change", "least_change_taken_as_resolved": "7%"}, "dielectric constant κ": {"bar": "missed, with an error in a change of 37% (45% among films), against a bar of 15% and 90% for predicting no change", "least_change_taken_as_resolved": "45%"}, "Tauc gap": {"bar": "missed, with an error in a change of 23%, against a bar of 9% and 39% for predicting no change", "least_change_taken_as_resolved": "26%"}, "mean bond length": {"bar": "missed, with an error in a change of 2.7% among films, against a bar of 2% and 22% for predicting no change", "least_change_taken_as_resolved": "4%"}, "mean coordination number": {"bar": "missed, with an error in a change of 13% (15% among films), against a bar of 10% and 69% for predicting no change", "least_change_taken_as_resolved": "17%"}}}, "caution": "Some of these results are doubtful; see the notes after them.", "density_g_per_cm3": {"mean": 2.756, "standard_error": 0.024, "cells": 6}, "youngs_modulus_gpa": {"mean": 143.485, "standard_error": 7.965, "cells": 6}, "refractive_index": {"mean": 1.786, "standard_error": 0.004, "cells": 4}, "static_dielectric_constant": {"mean": 7.851, "standard_error": 0.252, "cells": 4}, "tauc_gap_ev": {"mean": 4.867, "standard_error": 0.068, "cells": 4}, "mean_coordination": {"mean": 3.826, "standard_error": 0.033, "cells": 6}, "mean_bond_length_angstrom": {"mean": 1.71, "standard_error": 0.003, "cells": 6}, "formation_energy_ev_per_atom": {"mean": -2.081, "standard_error": 0.009, "cells": 6}, "reuss_lower_bound_on_youngs_modulus_gpa": 120.456, "neighbours": {"Al": {"N": {"number": 1.935, "median_distance_angstrom": 1.894}, "O": {"number": 2.5, "median_distance_angstrom": 1.824}}, "B": {"N": {"number": 1.854, "median_distance_angstrom": 1.447}, "O": {"number": 1.117, "median_distance_angstrom": 1.401}}, "N": {"Al": {"number": 1.841, "median_distance_angstrom": 1.894}, "B": {"number": 1.317, "median_distance_angstrom": 1.447}, "Si": {"number": 0.276, "median_distance_angstrom": 1.728}}, "O": {"Al": {"number": 1.797, "median_distance_angstrom": 1.824}, "B": {"number": 0.599, "median_distance_angstrom": 1.401}, "Si": {"number": 0.292, "median_distance_angstrom": 1.644}}, "Si": {"N": {"number": 1.667, "median_distance_angstrom": 1.728}, "O": {"number": 2.333, "median_distance_angstrom": 1.644}}}, "spectrum": {"note": "Near and below the gap it includes the defect states that so fast a quench leaves.", "photon_energy_ev": [3.9, 4.4, 4.9, 5.4, 5.9, 6.4, 6.9, 7.4, 7.9], "epsilon_2": [0.0, 0.001, 0.024, 0.093, 0.368, 0.717, 1.086, 1.619, 2.09]}, "notes_on_the_results": {"known_limit": "Over the 6 cells of amorphous Al₅₂B₃₉Si₉ oxynitride with 43% N, 8 of the 103 B atoms have only two neighbours. The learned potential's fast quench often leaves such atoms, so boron's coordination here, and the properties that depend on it, needn't be a real glass's.", "remarks": ["HSE06's highest filled and lowest empty levels at Γ, which may be a defect's, lie 4.31, 4.79, 4.30, 4.57 eV apart in the cells. It puts the six levels on each side of the gap 0.92 eV further apart, on average, than r²SCAN does.", "Tauc's line is fitted to the cells' mean r²SCAN spectrum of independent electrons, raised by that much, where α is 30,000 to 200,000 cm⁻¹. α first reaches 10,000 cm⁻¹ at 5.20 eV and 100,000 cm⁻¹ at 6.35 eV.", "The cells' own indices are 1.796, 1.789, 1.782, 1.779, and those cells' mean density is 2.733 g/cm³."]}, "run_times": ["melt and quench on the learned potential PET-MAD-S 1.6 (with VASP's single points, to correct its pressure), 6 runs (100 to 102 atoms): 3,435 to 3,526 s each on 4 vCPUs (Intel Xeon).", "r²SCAN+rVV10 relaxation in VASP, 6 runs (100 to 102 atoms): 202 to 524 s each on 16 vCPUs (AMD EPYC, Intel Xeon).", "r²SCAN response to a field in VASP, 4 runs (100 to 102 atoms): 673 to 1,250 s each on 16 vCPUs (AMD EPYC).", "r²SCAN+rVV10 force constants in VASP, 4 runs (100 to 102 atoms): 754 to 1,051 s each on 16 vCPUs (AMD EPYC).", "r²SCAN+rVV10 elastic constants in VASP, 6 runs (100 to 102 atoms): 733 to 951 s each on 16 vCPUs (AMD EPYC, Intel Xeon).", "HSE06 levels in VASP, 4 runs (100 to 102 atoms): 105 to 126 s each on 16 vCPUs (AMD EPYC, Intel Xeon).", "r²SCAN optical spectrum in VASP, 4 runs (100 to 102 atoms): 297 to 592 s each on 16 vCPUs (AMD EPYC, Intel Xeon)."]}